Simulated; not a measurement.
{"formula": "CaGa2GeO6", "space_group": "C2/c", "property": "orbital make-up of the electronic states", "method": {"name": "r²SCAN, with Löwdin's projections of the states", "program": "our DFT code", "known_error": "In our tests on 61 crystals, our DFT code and VASP agreed within 0.05 eV on a centre and 1 point on a share nine times in ten, but another choice of orbitals often changes a share by 10 to 60% of itself, and typically moves a centre by 0.1 eV, or by 0.3 for an early metal's d and 0.7 for a metal's p."}, "notes": ["Our DFT code projects the states on free atoms' orbitals, made orthogonal by Löwdin's method, and our own script averages over energy, so counts and shares are approximate.", "A shell's centre is the mean energy of the middle 80% of its filled states, over all its element's atoms, and its marks are the means around their 10% and 90% points. Its count includes its share of the bonds, so a formally empty shell has one too.", "What a shell has below the lowest energy that is counted, as in the 2s bands of N, O and F, is left out, so its count can be short.", "Energies are from the valence-band top, and states are counted down to −12 eV, or −17 for Ga 4s and Ge 4s. A shell may have gaps between its marks, so its centre is a mean and needn't be a level. Weight in a distant band can pull a mark far out, and the centre too.", "The shares of the highest filled and the lowest empty state are means over any states that are degenerate with them. Those within 0.3 eV can differ, since a flatter band nearby can outweigh that state.", "The empty d shell of Ca is projected on for the shares, and not for the counts.", "The d shell of Ca is wide enough to take in part of the neighbours' states, so its weight in the filled states can be too high.", "The remaining notes are on the crystal's structure and ground state.", "The gap in r²SCAN is typically 20 to 30% too narrow, by our tests."], "caution": "Some of these results are doubtful; see the notes after them.", "structure": {"cell": {"a": 8.932, "b": 10.875, "c": 5.921, "beta": 115.54}, "sites": [["Ca", "4e", 0, 0.1043, 0.25], ["Ga", "8f", 0.132, 0.4216, 0.1642], ["Ge", "4e", 0, 0.8087, 0.25], ["O", "8f", 0.0987, 0.2581, 0.0459], ["O", "8f", 0.1221, 0.4402, 0.4727], ["O", "8f", 0.1279, 0.084, 0.6896]], "relaxed_in": "r²SCAN", "starting_structure": "a calculated one from the Alexandria database"}, "values": {"filled_shells": {"Ga 4s": {"electrons_per_atom": 0.5, "centre_eV": -5.44, "lower_mark_eV": -7.3, "upper_mark_eV": -3.1}, "Ga 4p": {"electrons_per_atom": 0.8, "centre_eV": -3.3, "lower_mark_eV": -5.5, "upper_mark_eV": -1.4}, "Ge 4s": {"electrons_per_atom": 0.6, "centre_eV": -7.13, "lower_mark_eV": -8.3, "upper_mark_eV": -4.8}, "Ge 4p": {"electrons_per_atom": 1.0, "centre_eV": -3.98, "lower_mark_eV": -5.7, "upper_mark_eV": -2.5}, "O 2p": {"electrons_per_atom": 5.0, "centre_eV": -2.2, "lower_mark_eV": -5.2, "upper_mark_eV": -0.4}}, "shares_within_0.3_eV_of_the_valence_band_top_percent": {"O 2p": 96, "Ca 3d": 1, "Ga 4p": 1, "the rest": 3}, "shares_within_0.3_eV_of_the_conduction_band_bottom_percent": {"Ga 4s": 19, "O 2p": 12, "Ge 4s": 12, "Ge 4p": 2, "Ga 4p": 1, "Ca 3d": 1, "the rest": 53}, "shares_of_the_highest_filled_state_percent": {"O 2p": 98, "Ga 4p": 1, "the rest": 2}, "shares_of_the_lowest_empty_state_percent": {"Ga 4s": 20, "Ge 4s": 11, "O 2p": 9, "Ge 4p": 2, "Ca 3d": 1, "the rest": 57}}, "ground_state": {"method": "r²SCAN", "program": "our DFT code", "energy_above_hull_meV_per_atom": 91, "magnetic_order": "none"}, "notes_on_the_results": {"notes": ["The rest of the states lies in shells that aren't named, such as most elements' outer s, or in no orbital, as between the atoms. At the conduction-band bottom it is so large that the named shells are a poor description. Most metals' empty p shells aren't projected on, so their neighbours' counts and shares take in part of that weight."]}, "run_times": {"this_property": ["Our DFT code, r²SCAN single point with density of states, 2 runs (20 atoms, 80 k-points, 891-point k-mesh for the density of states): 40 to 43 s each on 16 vCPUs (AMD EPYC).", "Of these, the runs added for the analysis of the shells (methods run: r²SCAN) used 11 vCPU-minutes.", "Of these, the runs added for the analysis of the band edges (methods run: r²SCAN) used 11 vCPU-minutes.", "A calculation may also rest on runs that weren't added for it."]}}